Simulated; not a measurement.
{"formula": "Mg2HfZr3N6", "space_group": "C2/m", "property": "plasma frequency and Fermi velocity", "method": {"name": "r²SCAN", "program": "The DFT code and BoltzTraP2 26.3.1", "known_error": "In our tests on 28 metals, its plasma frequencies missed the measured ones by 13% in the median and were mostly too high, most of all in the magnets Fe and FeSn, at 1.7 and 2.6 times the measured."}, "notes": ["BoltzTraP2 interpolated the bands from 476 irreducible k-points. The sums over the Fermi surface are at 300 K, without spin–orbit coupling. The plasma frequency is Drude's, unscreened. All electrons are taken to have one mean free path λ, which isn't calculated. Correlations that make electrons heavier are left out."], "structure": {"cell": {"a": 5.532, "b": 9.58, "c": 5.525, "beta": 109.4}, "sites": [["Mg", "4g", 0, 0.3338, 0], ["Hf", "2a", 0, 0, 0], ["Zr", "2d", 0, 0.5, 0.5], ["Zr", "4h", 0, 0.1698, 0.5], ["N", "4i", 0.2453, 0, 0.7492], ["N", "8j", 0.2473, 0.1647, 0.248]], "relaxed_in": "r²SCAN", "starting_structure": "a calculated one from the Alexandria database"}, "values": {"plasma_frequency_eV": 4.81, "rms_fermi_velocity_1e5_m_per_s": 6.72, "resistivity_times_mean_free_path_1e-16_ohm_m2": 14.8, "lowest_plasma_frequency_eV": 4.49, "highest_plasma_frequency_eV": 5.01, "resistivity_times_mean_free_path_along_best_axis_1e-16_ohm_m2": 14.2, "resistivity_times_mean_free_path_along_worst_axis_1e-16_ohm_m2": 16.0}, "ground_state": {"method": "r²SCAN", "program": "dft", "energy_above_hull_meV_per_atom": 46, "magnetic_order": "none"}, "notes_on_the_results": {"notes": ["The plasma frequency is 5.01 eV at 3° from a, 4.91 along b and 4.49 at 3° from the normal to the ab plane, with a root mean square of 4.81. On their own k-mesh, these sums have 0.23 states per eV and atom at the Fermi level.", "The resistivity times λ is 14.2 × 10⁻¹⁶ Ω m² at 5° from a, 14.4 along b and 16.0 at 5° from the normal to the ab plane, with a harmonic mean of 14.8."]}, "run_times": {"this_property": ["r²SCAN single point with band energies, 3 runs (12 atoms, 288 k-points): from 11 s (bands at 165 k-points) to 18 s (bands at 320 k-points) on 16 vCPUs (AMD EPYC), summing to 43 s.", "BoltzTraP2, band interpolation and Boltzmann transport, 2 runs (12 atoms, 3 bands): 4 s (165 irreducible k-points) and 5 s (476 irreducible k-points) on 4 vCPUs (AMD EPYC).", "Together these used 12 vCPU-minutes."]}}